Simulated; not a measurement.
{"formula": "Rb2Ac2NpS6", "space_group": "C2/m", "property": "refractive index and optical absorption", "method": {"name": "r²SCAN+rVV10 by independent particles, moved to HSE06's gap, without excitons, local fields, phonons or spin–orbit coupling", "program": "dft", "known_error": "We have no test on magnets, and in our tests on 54 other crystals with direct gaps over 1.2 eV, it missed the refractive index measured below the gap by 3% on average."}, "notes": ["In a magnet one shift for all transitions is crude, and those within an ion's own shell, which colour many such crystals, are missing. With Np, spin–orbit coupling could lower the edge by anything from almost nothing to about 1.2 eV, and no value from this spectrum is corrected for that. If p, d or f levels of Np form a band edge, spin–orbit coupling mixes them, which can brighten a weak or forbidden transition, though not one that parity forbids, and can shrink the spread between polarisations. r²SCAN+rVV10 misplaces the f levels of Np, so the transitions from or to them are unreliable.", "Spin–orbit coupling, which is left out, splits a partly filled f shell, and may change the gap and this spectrum markedly.", "The onsets share the error of HSE06's gap. We have no test on such magnets, and in our tests on four magnetic dioxides of actinides HSE06 missed the measured gap by 0.3 eV on average.", "Coordinates of k are in the reciprocal axes of the conventional cell.", "The remaining notes are on the crystal's structure and ground state.", "A partly filled 5f shell has several states in r²SCAN, and a calculation can end in one that is up to 0.1 eV per atom above the lowest, with another gap and another ranking of the magnetic orders.", "The ground state's moments on neptunium are the spins alone, without the orbital moments that spin–orbit coupling brings. The real moments on neptunium, and their order, may be quite different, or they may vanish.", "r²SCAN puts the filled 5f levels of neptunium too high and the empty ones too low, so the real gap may be much wider than r²SCAN's.", "With spin–orbit coupling a gap in r²SCAN+rVV10 is usually too narrow, so it needn't be nearer the real one than the gap without.", "r²SCAN+rVV10 can choose the wrong magnetic order, or give one to a crystal that really has none."], "caution": "Some of these results are doubtful; see the notes after them.", "values": {"refractive_index_at_long_wavelengths": 2.03, "electronic_permittivity": 4.11, "refractive_index_at_589_nm": 2.1, "refractive_index_at_589_nm_by_polarisation": {"perpendicular to the ab plane": 1.99, "along a": 2.16, "along b": 2.16}, "birefringence_at_long_wavelengths": 0.137, "birefringence_at_589_nm": 0.165, "abbe_number": 17, "onset_of_direct_absorption_at_1_per_μm_eV": 2.91, "onset_above_band_gap_eV": 0.09, "onset_of_direct_absorption_at_10_per_μm_eV": 4.02, "direct_absorption_at_589_nm_per_μm": 0, "efficiency_of_an_ideal_solar_cell_0.5_μm_thick_by_direct_absorption_percent": 3.8}, "structure": {"cell": {"a": 7.511, "b": 12.801, "c": 8.065, "beta": 108.03}, "sites": [["Rb", "4g", 0, 0.1707, 0], ["Ac", "4h", 0, 0.335, 0.5], ["Np", "2c", 0, 0, 0.5], ["S", "4i", 0.2359, 0, 0.3049], ["S", "8j", 0.2182, 0.1558, 0.6942]], "relaxed_in": "r²SCAN+rVV10", "starting_structure": "a calculated one from the Alexandria database"}, "ground_state": {"method": "r²SCAN+rVV10", "program": "dft", "energy_above_hull_meV_per_atom": 70, "magnetic_order": "ferromagnetic", "kind_of_order_is_decided_in_this_method": false}, "notes_on_the_results": {"notes": ["Every transition is moved up by 1.36 eV, which makes the least direct gap 2.83 eV, as in HSE06. That is also its band gap, to within 0.02 eV.", "The transition across r²SCAN+rVV10's least direct gap, at the zone-boundary point k = (0, 1, 0.5), is forbidden or nearly so: its Kane energy 2|p|²/m is under 0.01 eV. The first transition at that point whose mean Kane energy is 1 eV or more lies 2.53 eV higher.", "Some polarisation reaches 1 per μm at 2.89 eV, but from 3.26 to 3.49 eV none does, and only at 3.60 eV do they all. The first polarisation lies along b and the last along a, 90° apart. In between, the strongest absorption falls back to 0.16 per μm, at 3.44 eV.", "Up to 10 eV, the mean ε₂, smoothed by 0.1 eV, has peaks of 4.3 at 5.9 eV and 5.4 at 8.4 eV.", "Sunlight (AM1.5G) offers 3.0 mA/cm² above the band gap of 2.82 eV, of which a film 500 nm thick on a mirror, with no reflection at its front, absorbs 1.6. With only the radiative loss of a perfect absorber with that gap, a film's efficiency would be 3.8%.", "A weaker band lies below the main absorption, and the onset at 1 per μm may be either's.", "The remaining notes are on the crystal's structure and ground state.", "The magnetic order is undecided, since the lowest states are too close to rank with confidence. The spins lie 7.4 Å or more apart and hardly couple, so they would be paramagnetic at all but the lowest temperatures.", "The gap depends on the order: in r²SCAN+rVV10 and on the same k-points, another state, with opposed spins and no net moment, has a gap that is 0.08 eV wider."]}, "run_times": {"this_property": ["HSE06 single point with band energies, 2 runs (11 atoms, 3×3×3 k-mesh, bands at 6 k-points, spin-polarised): 6.8 to 8.4 min each on 32 vCPUs (Intel Xeon).", "PBEsol+U single point, 3 runs (11 atoms, 8 k-points, spin-polarised): 19 to 83 s each on 4 vCPUs (Intel Xeon), summing to 2.2 min.", "PBEsol+U search for the lowest filling of the orbitals (11 atoms, 8 k-points, spin-polarised, light settings): 56 s on 4 vCPUs (Intel Xeon).", "r²SCAN+rVV10 single point with independent-particle optics, 2 runs (11 atoms, 144 k-points, spin-polarised): 8.1 min (1 k-point for the optics, 55 empty bands) and 17 min (100 empty bands, k·p interpolation between the k-points) on 16 vCPUs (Intel Xeon).", "Together these used 15 vCPU-hours."]}}